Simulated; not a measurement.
{"formula": "CsPmSnS3", "space_group": "P2_1/m", "property": "Mössbauer parameters", "of": {"nucleus": "119Sn"}, "method": {"name": "r²SCAN+rVV10", "program": "our DFT code", "known_error": "In our tests its isomer shifts missed 27 measured ones by 0.12 mm/s on average, and its splittings were typically a quarter off, and too large for tin(II)."}, "notes": ["The parameters are for atoms at rest. Velocities are for the γ ray of 23.87 keV. The splitting has the sign of eQVzz, for the excited level's tabulated quadrupole moment Q of −132 mb (Stone, IAEA, INDC(NDS)-0833, 2021).", "The isomer shift is against CaSnO₃ or SnO₂, from the density at the nucleus by a straight line that is fitted to the measured shifts of 27 sites. How well it ranks similar crystals hasn't been tested. Any hyperfine field from the 4f moments of Pm is left out.", "Spin–orbit coupling is left out, which can move the gradients at and beside Sn. In our tests it moved some heavy elements' by next to nothing, and Bi's in Bi₂Se₃ by over half.", "The remaining notes are on the crystal's structure and ground state.", "Pm is calculated as trivalent, with its 4f electrons held in the core, so their moment and levels are left out. Its PAW file is pslibrary's, regenerated with an added f projector that was set by agreement with VASP.", "The gap in r²SCAN+rVV10 is typically 20 to 30% too narrow, by our tests.", "The ground state's values with spin–orbit coupling are our DFT code's without it, plus the changes that VASP finds in r²SCAN, since our DFT code can't add it with our PAW files that hold 4f electrons in the core."], "values": {"sites": {"Sn": {"isomer_shift_mm_per_s": 2.8, "quadrupole_splitting_mm_per_s": 1.11, "Vzz_1e21_V_per_m2": -13.4, "asymmetry": 0.01, "Vzz_axis": "at 40° to its shortest bond (to S)"}}}, "structure": {"cell": {"a": 8.838, "b": 4.096, "c": 11.434, "beta": 109.34}, "sites": [["Cs", "2e", 0.2315, 0.25, 0.2662], ["Pm", "2e", 0.6402, 0.25, 0.1488], ["Sn", "2e", 0.1455, 0.25, 0.5636], ["S", "2e", 0.1211, 0.25, 0.7764], ["S", "2e", 0.5881, 0.25, 0.8967], ["S", "2e", 0.6567, 0.25, 0.4045]], "relaxed_in": "r²SCAN+rVV10", "starting_structure": "a calculated one from the Alexandria database"}, "ground_state": {"method": "r²SCAN+rVV10", "program": "our DFT code", "energy_above_hull_meV_per_atom": 27, "magnetic_order_without_4f_moments": "none"}, "notes_on_the_results": {"notes": ["By Löwdin's projections, Sn's valence shell holds 1.59 s and 1.97 p electrons, of which the p orbital along the axis of Vzz holds 0.75 electrons, and the two across it 0.61 each on average. These counts move charge from anions to cations, so they compare only between sites with like neighbours, and to about 0.03 electron. In our tests an imbalance of under 0.2 electron followed the gradient poorly. In a few test crystals an s electron was worth about +3.6 mm/s of shift, and a p electron −0.4."]}, "run_times": {"this_property": ["Our DFT code, r²SCAN+rVV10 single point with electric field gradients (12 atoms, 120 k-points): 7 s on 16 vCPUs (AMD EPYC).", "Our DFT code, r²SCAN+rVV10 single point (12 atoms, 120 k-points): 10 s on 16 vCPUs (AMD EPYC).", "Together these used 4.5 vCPU-minutes."]}}